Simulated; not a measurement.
{"formula": "As2Se3", "space_group": "P-1", "property": "point defect", "of": {"defect": "Se on As's site", "site": ["As", "2i", 0.3925, 0.6878, 0.6667]}, "method": {"name": "r²SCAN+rVV10 supercell at one k-point, searched from several starting structures in PBEsol, corrected for its size, and set against HSE06's band edges", "program": "VASP 6.6.1, with our DFT code for the band edges and the permittivity, and pydefect 0.10.1 for the correction", "known_error": "This sort of defect wasn't checked systematically, but donors' levels deeper than 0.1 eV were 0.4 eV from measured ones on average, and anion vacancies' 0.6 eV, and localised holes were up to 0.8 eV too deep; formation energies were 0.5 eV off for Schottky and Frenkel pairs, nearly all in halides, and a like calculation of neutral oxygen vacancies was 0.8 eV off."}, "notes": ["Charges from +1 to −1 were calculated, in a supercell of 60 atoms whose images lie 11.0 Å apart. There, at one mean-value k-point, away from Γ, VASP relaxed 14 defect structures with PBEsol, and then, with r²SCAN+rVV10, the best at each charge that the defect held. A relaxation stops, often at its first step in the second functional, once it is predicted to gain under 4 meV more in the first or 8 meV in the second, and that gain is counted. One that runs out of steps may have up to 50 meV left. The size correction (after Kumagai and Oba) uses a static permittivity of 7.2 to 10.2 by axis. Of three sites it is on the one that is lowest at a charge of +1, by 0.06 and 0.07 eV in PBEsol. Its other charges were started only there, and on another site its levels may differ. Of the four sites that As has, only three were calculated.", "The remaining notes are on the crystal's structure and ground state.", "The gap in r²SCAN+rVV10 is typically 20 to 30% too narrow, by our tests."], "caution": "Some of these results are doubtful; see the notes after them.", "values": {"host_band_gap_eV": 1.9, "stable_charges": [1, 0, -1], "transition_levels": [{"charges": "+1/0", "above_valence_band_eV": null, "below_conduction_band_eV": null}, {"charges": "0/-1", "above_valence_band_eV": 0.87, "below_conduction_band_eV": 1.03, "kind": "hole localised at the defect"}], "formation_energy_with_fermi_level_at_valence_band_top_eV": {"+1": 0.46, "0": 1.08, "-1": 1.95}, "formation_energy_with_fermi_level_in_mid_gap_eV": 1.0, "growth_for_these_energies": {"favours_the_defect": "most", "chemical_potentials_from_elements_at_0_K_eV": {"Se": -0.01, "As": -0.27}, "in_equilibrium_with": ["solid AsSe₂ from Alexandria"]}, "opposite_growth": {"chemical_potentials_from_elements_at_0_K_eV": {"Se": -0.14, "As": -0.07}, "in_equilibrium_with": ["solid As₄Se₄ from the Materials Project"], "adds_to_formation_energy_eV": 0.32}, "unpaired_electrons": {"+1": 0, "0": 1, "-1": 0}}, "structure": {"cell": {"a": 6.063, "b": 9.103, "c": 10.547, "alpha": 102.12, "beta": 102.63, "gamma": 89.73}, "sites": [["As", "2i", 0.0573, 0.1292, 0.1643], ["As", "2i", 0.1786, 0.8173, 0.3373], ["As", "2i", 0.3925, 0.6878, 0.6667], ["As", "2i", 0.3942, 0.3701, 0.8275], ["Se", "2i", 0.0545, 0.2848, 0.8804], ["Se", "2i", 0.0854, 0.0779, 0.3829], ["Se", "2i", 0.2316, 0.3792, 0.2438], ["Se", "2i", 0.2604, 0.4275, 0.6104], ["Se", "2i", 0.3219, 0.7824, 0.8853], ["Se", "2i", 0.4955, 0.881, 0.2551]], "relaxed_in": "r²SCAN+rVV10", "starting_structure": "a guess, made by putting other elements into another crystal's structure, and relaxing or resizing it with learned potentials"}, "ground_state": {"method": "r²SCAN+rVV10", "program": "our DFT code", "energy_above_hull_meV_per_atom": 21, "magnetic_order": "none"}, "notes_on_the_results": {"notes": ["Aligned by the mean electrostatic potential, HSE06's valence-band top lies 0.22 eV below r²SCAN+rVV10's, and its conduction-band bottom 0.27 eV above r²SCAN+rVV10's, whose gap is 1.41 eV with the supercell's settings. Unless it is said below, a deep level stays put while those edges move, so its depth changes by that edge's shift.", "The level (+1/0) isn't settled, since if the localised hole comes out too deep, it comes out too near the valence band. The crossing (+1/−1) doesn't depend on that, and lies 0.75 eV above the valence-band top. At the level (0/−1) the hole is localised on and around one Se (one with 2 Se neighbours). Its energy is taken from the orbital that it empties, in the distorted cell with that orbital filled, since r²SCAN would spread it out, and moves with the valence-band top from r²SCAN to HSE06. In our tests holes that spread this far over their neighbours came out 0.2 to 0.3 eV too deep in a cell of the usual size.", "At a charge of +1, it has 3 Se at 2.40 to 2.45 Å, where As had 3 Se at 2.41 Å. At a charge of −1, it has 3 Se at 2.38 to 2.68 Å, where As had 3 Se at 2.41 Å, and lies 1.0 Å off the site, and one Se atom has moved 1.0 Å away from the defect's site. At a charge of 0 the defect has the localised hole. 26% of its orbital is on one Se, with 44% in all on two more Se nearby. The first Se's 2 bonds to Se, of 2.38 to 2.57 Å, shorten by 0.01 Å. The Se moves 0.39 Å relative to those neighbours.", "The following capture's numbers are only for information, and aren't settled, since the carrier is loosely trapped, and in GaN such a one's emission came out 0.8 eV too low. At a charge of 0 the defect can capture an electron from the conduction-band bottom, which frees 1.04 eV. The atoms then move, by 6.1 amu^½ Å in mass-weighted distance, and give 0.38 eV to phonons, so the emission peaks at 0.66 eV. Of that relaxation, 0.03 eV is the correction for the cell's size, mostly for the ions' polarisation beyond it. The motion and its forces are only those within the cell. By the forces that set off that motion, the phonons' mean energy is 15 meV, and so the Huang–Rhys factor is 25. That makes the band 0.18 eV wide at half its height in the cold, and 0.33 eV at 300 K. The two states' parabolas cross 0.29 eV up, which is the classical barrier to capture without light. Any error in HSE06's gap passes into these energies.", "At a charge of −1 at least one starting structure didn't settle, or rearranged the whole cell, and is left out.", "These numbers aren't settled, and are only for information. Counted from the valence-band top, the runs put the level (+1/0) at 0.63 eV.", "The charge 0 is stable by only 0.12 eV, which is within this method's error, so it may not be stable at all. Only the nearest neighbours are listed, so longer bonds may be left out.", "The remaining notes are on the crystal's structure and ground state.", "The crystal lies 21 meV per atom above another structure of this formula, a measured one (COD 9011471) in space group P2_1/c."]}, "run_times": {"this_property": ["Our DFT code, r²SCAN single point (20 atoms, 24 k-points): 25 s on 4 vCPUs (AMD EPYC).", "Our DFT code, r²SCAN single point (20 atoms, 72 k-points): 20 s on 16 vCPUs (AMD EPYC).", "Our DFT code, r²SCAN single point with band energies, 3 runs (20 atoms, 24 k-points): from 15 s (bands at 15 k-points) to 26 s (bands at 84 k-points) on 16 vCPUs (AMD EPYC), summing to 61 s.", "Our DFT code, HSE06 single point with band energies (20 atoms, 30 k-points, bands at 4 k-points): 6.8 min on 32 vCPUs (Intel Xeon).", "Our DFT code, r²SCAN single point with band energies (20 atoms, 45 k-points, bands at 4 k-points): 17 s on 16 vCPUs (Intel Xeon).", "Our DFT code, r²SCAN DFPT Γ-point phonons, permittivity and Born charges with their ground state (20 atoms, 36 k-points, further k-points of its own for the field's response): 4.5 min on 16 vCPUs (Intel Xeon).", "pydefect, finite-size charge corrections, 19 runs: 2 to 4 s each on 4 vCPUs (AMD EPYC), summing to 48 s.", "Its runs, timed or not, include those on the perfect crystal, and any on an element, but not those behind its hull of competing phases."]}}